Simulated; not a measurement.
{"formula": "Ba2AuSn2", "space_group": "C2/m", "property": "relaxed structure and formation energy", "method": {"name": "r²SCAN", "program": "dft", "known_error": "On alloys and other crystals with few anions or none in our tests, it missed measured formation enthalpies by 0.05 eV per atom and volumes by 1.5% on average. Its competing phases and elements may have used any of our builds. Put on one zero, their energies agreed within 0.13 meV per atom in nine of ten, but about one magnetic run in fifty ended in another state."}, "notes": ["A learned potential took the relaxation's first steps, and DFT finished it. No distortion of lower symmetry was looked for, except any that an order of spins or orbitals brings, so the crystal may be unstable against one.", "The values with spin–orbit coupling rest on a further run, with no atom moved. All the others leave it out.", "The hull is built from a list of measured and predicted phases of these elements, in the same method. Most of those were relaxed by a learned potential and then loosely by DFT, which in a few left the potential's cell as it was.", "In our tests the cohesive energies of 22 transition metals missed by 0.4 eV per atom on average, and a compound carries its elements' errors in proportion.", "The states at the Fermi level are averaged over about 0.1 eV.", "A label such as Ba1 counts that element's sites, in the structure's order.", "The formation energy is relative to bcc Ba, fcc Au and grey Sn.", "Our list of phases has no other structure of this formula, so none was compared.", "r²SCAN puts grey tin, the reference for Sn, about 0.1 eV per atom too far below white tin, the metal (against the real difference in Mehl et al., arXiv:2010.07168). So a metal's formation energy can be about 0.1 eV too high for each Sn atom, as our fit to measured intermetallics also finds, with a wide scatter. That changes its energy above the hull only where elemental Sn is a competing phase."], "structure": {"cell": {"a": 12.775, "b": 4.86, "c": 12.581, "beta": 116.87}, "sites": [["Ba", "4i", 0.0985, 0, 0.3952], ["Ba", "4i", 0.2898, 0, 0.8513], ["Au", "4i", 0.44, 0, 0.1898], ["Sn", "4i", 0.0454, 0, 0.9161], ["Sn", "4i", 0.388, 0, 0.3876]], "relaxed_in": "r²SCAN", "before_relaxation": {"source": "a calculated one from the Alexandria database", "space_group": "C2/m", "cell": {"a": 12.776, "b": 4.915, "c": 12.635, "beta": 117.1}, "sites": [["Ba", "4i", 0.0961, 0, 0.3945], ["Ba", "4i", 0.2913, 0, 0.8491], ["Au", "4i", 0.4359, 0, 0.1876], ["Sn", "4i", 0.0505, 0, 0.9196], ["Sn", "4i", 0.3854, 0, 0.3878]]}}, "values": {"formation_energy_eV_per_atom": -0.787, "energy_above_hull_meV_per_atom": 36, "cohesive_energy_eV_per_atom": 3.59, "band_gap_eV": 0.0, "states_at_fermi_level_per_eV_per_atom": 0.65, "unenhanced_sommerfeld_coefficient_mJ_per_K2_per_mol_of_atoms": 1.54, "density_g_per_cm3": 6.76, "volume_Å3_per_atom": 34.84, "magnetic_order": "none", "formation_energy_with_spin_orbit_eV_per_atom": -0.792, "band_gap_with_spin_orbit_eV": 0.0, "states_at_fermi_level_with_spin_orbit_per_eV_per_atom": 0.62, "dimensions_of_bonding": 3, "is_polar": false, "nearest_neighbours_Å": {"Au–Sn": 2.82, "Ba–Au": 3.46, "Ba–Sn": 3.49}, "neighbours": {"Ba1": "2 Au at 3.46 Å, 6 Sn at 3.49 to 3.74 Å and 4 Ba (2 at 4.31, 1 at 4.39 and 1 at 4.51 Å)", "Ba2": "7 Sn at 3.56 to 3.85 Å and 4 Au (2 at 3.66, 1 at 3.72 and 1 at 3.80 Å)", "Au": "3 Sn (2 at 2.82 and 1 at 2.85 Å) and 6 Ba at 3.46 to 3.80 Å", "Sn1": "2 Au at 2.82 Å, 1 Sn at 2.83 Å and 6 Ba at 3.49 to 3.85 Å", "Sn2": "1 Au at 2.85 Å, 1 Sn at 2.98 Å (Au–Sn–Sn 109°) and 7 Ba at 3.59 to 3.74 Å"}, "lowest_mixture_of_other_formulas": [{"formula": "BaAuSn", "space_group": "Imm2", "share_of_atoms": 0.6, "formation_energy_eV_per_atom": -0.807, "structure_is_from": "OQMD"}, {"formula": "BaSn", "space_group": "Cmcm", "share_of_atoms": 0.4, "formation_energy_eV_per_atom": -0.846, "structure_is_from": "the Materials Project"}], "energy_above_that_mixture_meV_per_atom": 36}, "notes_on_the_results": {"notes": ["The relaxed crystal is itself among the listed phases, one from Alexandria.", "No moments survive from a start with parallel spins."]}, "run_times": {"relaxation_and_ground_state": ["The learned potential PET-MAD, first guess at the structure, which DFT may not use (10 atoms): 14 s on 4 vCPUs (Intel Xeon).", "r²SCAN single point, 2 runs (10 atoms): 16 s (120 k-points, light settings) and 19 s (30 k-points, spin-polarised) on 4 vCPUs (AMD EPYC).", "r²SCAN single point, 2 runs (10 atoms): 12 s (120 k-points, spin-polarised, light settings) and 15 s (288 k-points) on 16 vCPUs (AMD EPYC).", "r²SCAN relaxation (10 atoms, 120 k-points, 7 steps): 22 s on 16 vCPUs (AMD EPYC).", "r²SCAN single point with band energies (10 atoms, 128 k-points, bands at 182 k-points): 23 s on 16 vCPUs (AMD EPYC).", "r²SCAN single point with density of states (10 atoms, 64 k-points, 512-point k-mesh for the density of states): 14 s on 16 vCPUs (AMD EPYC).", "r²SCAN+SOC single point with density of states (10 atoms, 64 k-points, 512-point k-mesh for the density of states): 46 s on 16 vCPUs (AMD EPYC).", "Together these used 38 vCPU-minutes."]}}